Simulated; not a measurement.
{"formula": "Sb4S3", "space_group": "R-3m", "property": "Seebeck coefficient against doping and temperature", "of": {"carriers": "electrons"}, "method": {"name": "Boltzmann equation at a constant relaxation time, on r²SCAN's bands with spin–orbit coupling and without rVV10", "program": "The DFT code and BoltzTraP2 26.3.1", "known_error": "In our tests on six undoped semimetals at 300 K, it had the wrong sign in four, and missed the measured coefficients by 9 to 177 μV/K. In later tests with the DFT code on ScAs and WSi₂, whose bands overlap by over 1 eV, it had the right signs, and missed their small coefficients by up to 7 μV/K. Our only test on a doped crystal whose bands overlap by over 0.1 eV in r²SCAN was Cu₃SbSe₄, which is really a semiconductor, and there it missed measured coefficients by up to 340 μV/K. Our checks add no k-points between the lines that a note describes, so a value can occasionally be off by several times what they show, above all where many bands cross near an edge, as in a supercell."}, "notes": ["Each mass is that of one parabolic band with as many electrons and the same conductivity or Seebeck coefficient. Those are of the electrons alone, and count the undoped crystal's own among them.", "The values without an axis are for grains of all orientations side by side.", "While one sign of carrier conducts, the coefficient depends on how the relaxation time changes with energy, and not on its length. The second set of values has scattering in proportion to the density of states, which in doped crystals missed measurements by more, nearly always falling short, and sometimes had the wrong sign. Among undoped semimetals it had the measured sign in CoSi, NbP, NbAs, TaAs and ScAs, but on r²SCAN's bands not in Fe₂VAl.", "Doping only moves the Fermi level in the static crystal's bands, which is crude at 10²¹ per cm³. Phonon drag and polarons are left out, and whether the crystal can be so doped or so heated isn't calculated."], "caution": "Some of these results are doubtful; see the notes after them.", "values": {"net_doping_per_cm3": [1e+18, 1e+19, 1e+20, 1e+21], "seebeck_coefficient_microvolt_per_K": {"300 K": [31, 32, 40, -64], "600 K": [41, 41, 46, -89], "900 K": [30, 30, 28, -94]}, "seebeck_coefficient_with_scattering_by_density_of_states_microvolt_per_K": {"300 K": [21, 21, 13, 14], "600 K": [16, 15, 7, 30], "900 K": [16, 16, 13, 25]}, "seebeck_coefficient_by_axis_microvolt_per_K": {"a": {"300 K": [32, 33, 41, -62], "600 K": [43, 44, 49, -86], "900 K": [35, 35, 34, -89]}, "c": {"300 K": [13, 15, 26, -78], "600 K": [-21, -21, -20, -108], "900 K": [-89, -89, -99, -123]}}, "conductivity_over_relaxation_time_1e18_per_ohm_m_s": {"300 K": [27, 27, 24, 35], "600 K": [25, 25, 23, 32], "900 K": [25, 25, 23, 32]}, "conductivity_over_relaxation_time_by_axis_1e18_per_ohm_m_s": {"a": {"300 K": [39, 39, 34, 44], "600 K": [37, 37, 33, 42], "900 K": [36, 36, 34, 42]}, "c": {"300 K": [2.8, 2.8, 2.5, 16], "600 K": [2.4, 2.5, 2.5, 13], "900 K": [2.6, 2.6, 2.8, 12]}}, "undoped_seebeck_coefficient_microvolt_per_K": {"300 K": 31, "600 K": 41, "900 K": 30}, "undoped_seebeck_coefficient_with_scattering_by_density_of_states_microvolt_per_K": {"300 K": 21, "600 K": 16, "900 K": 16}, "undoped_seebeck_coefficient_by_axis_microvolt_per_K": {"a": {"300 K": 32, "600 K": 43, "900 K": 35}, "c": {"300 K": 13, "600 K": -21, "900 K": -89}}, "undoped_conductivity_over_relaxation_time_1e18_per_ohm_m_s": {"300 K": 27, "600 K": 25, "900 K": 25}, "undoped_conductivity_over_relaxation_time_by_axis_1e18_per_ohm_m_s": {"a": {"300 K": 40, "600 K": 37, "900 K": 36}, "c": {"300 K": 2.8, "600 K": 2.4, "900 K": 2.6}}, "undoped_carriers_of_each_sign_per_cm3": {"300 K": 2.5e+20, "600 K": 2.6e+20, "900 K": 2.9e+20}, "fermi_level_above_the_conduction_band_bottom_eV": {"300 K": [0.29, 0.3, 0.32, 0.64], "600 K": [0.3, 0.3, 0.33, 0.62], "900 K": [0.3, 0.31, 0.34, 0.59]}, "conductivity_mass_in_electron_masses": {"300 K": [0.74, 0.74, 0.77, 0.81], "600 K": [0.76, 0.76, 0.79, 0.88], "900 K": [0.79, 0.79, 0.82, 0.93]}, "seebeck_mass_in_electron_masses": {"300 K": [0.17, 0.17, 0.19, 2.2], "600 K": [0.22, 0.22, 0.25, 1.6], "900 K": [0.35, 0.35, 0.4, 1.3]}, "highest_power_factor_over_relaxation_time_1e10_W_per_m_K2_s": {"300 K": 14, "600 K": 26, "900 K": 28}, "doping_at_that_power_factor_per_cm3": {"300 K": 1e+21, "600 K": 1e+21, "900 K": 1e+21}, "seebeck_coefficient_at_that_power_factor_microvolt_per_K": {"300 K": -64, "600 K": -89, "900 K": -94}, "overlap_of_these_bands_eV": 0.4}, "structure": {"cell": {"a": 4.022, "c": 79.321}, "sites": [["Sb", "6c", 0, 0, 0.0342], ["Sb", "6c", 0, 0, 0.1834], ["Sb", "6c", 0, 0, 0.2554], ["Sb", "6c", 0, 0, 0.4627], ["S", "6c", 0, 0, 0.0954], ["S", "6c", 0, 0, 0.3161], ["S", "6c", 0, 0, 0.3898]], "relaxed_in": "r²SCAN+rVV10", "starting_structure": "a guess, made by putting other elements into another crystal's structure, and relaxing or resizing it with learned potentials"}, "ground_state": {"method": "r²SCAN+rVV10", "program": "dft", "energy_above_hull_meV_per_atom": 77, "magnetic_order": "none"}, "notes_on_the_results": {"notes": ["The undoped crystal's own electrons and holes change the coefficient by 10 μV/K or more up to 10²⁰ per cm³ at 300 K, up to 10²⁰ at 600 K and up to 10²¹ at 900 K, and the second set's often at heavier doping and lower temperature too. Those values, of which some even have their sign reversed, hang on the overlap, and on giving electrons and holes the same relaxation time. r²SCAN can close a real gap. HSE06 gives these bands no gap.", "The bands have an overlap of 0.40 eV, against an overlap of 0.60 eV without spin–orbit coupling. A narrow gap or an overlap can change much with the method, and these results with it.", "The sums count the calculated bands' states within 1.2 eV of the band edges, with BoltzTraP2's limit on the Fermi function's argument (fd._FD_XMAX) set to 60. For the second set, our script finds the mean squared velocity at each energy in bins of 0.005 meV, on up to eight randomly shifted k-meshes.", "BoltzTraP2 interpolated the bands from 1,494 k-points that symmetry leaves distinct, and misses further points near the edges by about 1 meV. The crystal's lattice planes lie up to 26.4 Å apart, so each k-point near a band edge was put on a line of 16 across the zone, at right angles to those planes. As a check, the sums were repeated with lines of half as many, and with a Fourier series that is smoother from one line to the next, and on a coarser mesh of the interpolated bands, each time with other random shifts. That changes the given tables of Seebeck coefficients and conductivities by 4% or less, with a coefficient's size taken as at least 86 μV/K and at most 500.", "If the real crystal has a gap, even HSE06 may leave it too narrow or closed, since the structure was relaxed without one, which can move the bonds that set it.", "The undoped values hang on the overlap, and the coefficient above all on the assumption that electrons and holes have the same relaxation time.", "The highest power factor is sought among the dopings of 10¹⁷ to 10²¹ per cm³ that give the coefficient the carriers' own sign, and leave the Fermi level within 0.5 eV of the overlap. At 300, 600 and 900 K it is still rising at one of those limits. At 300, 600 and 900 K its coefficient is under 100 μV/K in size, so the carriers' own conduction of heat would leave a poor thermoelectric.", "The remaining notes are on the crystal's structure and ground state.", "Learned potentials relaxed some other structures of this formula and put them higher, and DFT didn't calculate them, so one may still be lower."]}, "run_times": {"this_property": ["r²SCAN single point (14 atoms, 49 k-points): 15 s on 4 vCPUs (Intel Xeon).", "r²SCAN single point (14 atoms, 361 k-points): 10 s on 16 vCPUs (Intel Xeon).", "r²SCAN single point with band energies, 3 runs (14 atoms, 169 k-points): from 10 s (bands at 18 k-points) to 42 s (bands at 268 k-points) on 16 vCPUs (Intel Xeon), summing to 64 s.", "r²SCAN single point with band energies (14 atoms, 169 k-points, bands at 15 k-points): 34 s on 4 vCPUs (Intel Xeon).", "r²SCAN+SOC single point with band energies, 4 runs (14 atoms, 169 k-points): from 35 s (bands at 16 k-points) to 1.8 min (bands at 169 k-points) on 16 vCPUs (Intel Xeon), summing to 4.7 min.", "r²SCAN+SOC single point with band energies, 5 runs (14 atoms, 169 k-points): from 74 s to 2.5 min (both of those: bands at 238 k-points) on 16 vCPUs (Intel Xeon), summing to 9.1 min.", "BoltzTraP2, band interpolation and Boltzmann transport, 4 runs (14 atoms, 14 bands): from 17 s (754 irreducible k-points) to 1.8 min (1,494 irreducible k-points) on 4 vCPUs (AMD EPYC), summing to 4.7 min.", "Together these used 4.4 vCPU-hours."]}}